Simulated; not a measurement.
{"material": "Pd(111) on CaTiO₃(001) (orthorhombic perovskite structure)", "family": "metal films on oxides and halides", "design": {"metal": "Pd(111)", "substrate": "CaTiO3(001)"}, "interface": "Pd(111) on CaTiO₃(001) (orthorhombic perovskite structure)", "metal_structure": "fcc", "model": "A clean film on a clean face, at 0 K. It is strained to a common cell with at least six of its atoms to a layer, and never to a smaller one or a multiple of that, even where the two lattices match, so it usually meets the face at many different sites. The work of adhesion is the work to part them, or twice the metal's surface energy if that is less. The contact angle follows from it by the Young–Dupré equation.", "method": "r²SCAN+rVV10 with PAW at 450 eV, in the DFT code. The learned potential PET-MAD searched for the face's reconstruction and the film's placing, and DFT relaxed the lowest that it found, with the ceramic's lower half held and the film's outer layers rigid. There is no dipole correction. Each material's crystal and surface energy, and an insulator's band edges, were calculated once beforehand, and aren't among this design's timed runs.", "check_against_measurements": {"summary": "The work of adhesion was compared with published wetting, mostly read at second hand (Harding 1970, Ogino 1973, Li 1992, Gladkikh 2015, and others). Nearly all is of liquid drops, whose works were divided by 0.78, the median ratio of the liquids' measured tensions to the calculated surface energies. On 46 pairs, changes were 0.73 J/m² off, against 0.84 for predicting none, but changes of substrate alone were no better than predicting none, and Fe, Co and Ni on silica came out about 1 J/m² too low. So the least change is supported only for a change of metal. A single contact angle, fitted to all pairs, does better, at 0.60. Pairs that reacted in the laboratory were left out, though some are allowed here, such as Ti on MgO. The angle was not scored, and the height and the barrier are unchecked. Three pairs that were found later, on Y₂O₃ and BaTiO₃, were missed by 0.4 to 0.6 J/m², and leave those figures nearly as they are. Only 16 of the listed crystals were compared, so the rest are unchecked, as are films of Sb, Bi and compounds.", "properties": {"work of adhesion": {"bar": "missed, with an error in a change of 0.73 J/m² where at most 0.45 was allowed, and 73% of signs right where 80% were needed", "least_change_taken_as_resolved": "0.8 J/m²"}}, "failed": {"a work of adhesion's change between two substrates": "an error in a change of 0.68 J/m², against a bar of 0.45 and 0.60 for predicting no change"}}, "known_limit": "The work to part is the strained film's, while the metal's surface energy is the unstrained one. The contact angle, the cap on the work of adhesion and any interface energy therefore mix the two, and may be biased where the strain changes the film's area by over 5%, as it does in this cell. The size of that bias wasn't calculated.", "warnings": ["A barrier below about 1 eV may be no barrier at all, since r²SCAN's Fermi level stops near its own conduction edge, which lies up to 0.8 eV below HSE06's.", "There is no Hubbard U, and no spin unless the metal is a magnet, so electrons that pass to the oxide's cations are poorly described."], "work_of_adhesion_J_per_m2": 1.21, "work_to_part_J_per_m2": 1.21, "work_to_part_before_sides_relax_J_per_m2": 1.41, "work_to_part_by_PET_MAD_J_per_m2": 0.83, "given_back_as_sides_relax_J_per_m2": {"film": 0.06, "ceramic": 0.14}, "contact_angle_degrees": 111, "metal_surface_energy_J_per_m2": 1.89, "ceramic_surface_energy_mean_of_both_faces_J_per_m2": 1.35, "first_layer_above_highest_ceramic_atom_angstrom": 1.94, "first_layer_to_nearest_ceramic_atom": {"Pd–O": {"least_angstrom": 2.07, "mean_angstrom": 2.62, "film_atoms": 12, "film_atoms_near_the_least": 5, "near_means_within_angstrom": 0.35}, "Pd–Ca": {"least_angstrom": 2.83, "mean_angstrom": 3.31, "film_atoms": 12, "film_atoms_near_the_least": 4, "near_means_within_angstrom": 0.35}, "Pd–Ti": {"least_angstrom": 3.04, "mean_angstrom": 3.48, "film_atoms": 12, "film_atoms_near_the_least": 4, "near_means_within_angstrom": 0.35}}, "in_the_top_angstrom_of_a_cell_of_the_bare_face": "4 O, 2 Ca and 2 Ti", "area_angstrom2": 82.7, "film_principal_strains": [0.0641, -0.0125], "angle_as_laid_between_film_shortest_in_plane_bond_and_face_shortest_repeat_degrees": 0.0, "k_mesh": [5, 2, 1], "electron_barrier_with_HSE06_edges_eV": 0.84, "ceramic_HSE06_gap_on_its_mesh_eV": 3.94, "barrier_range_over_the_middle_atoms_eV": 0.55, "barrier_definition": "The bulk's HSE06 conduction edge, lined up on the electrostatic potential at the slab's middle atoms, less the slab's r²SCAN+rVV10 Fermi level. The range is the span of those atoms' line-ups. That span is between single sites of a thin, relaxed slab, and isn't the mean's error. In 173 test designs the innermost atoms alone moved the mean by at most about 0.25 eV.", "bulk_HSE06_and_r2SCAN_edges_seconds_on_16_CPUs": 83, "crystals": ["CaTiO₃ is indexed in Pnma, with a = 5.435 Å, b = 7.608 Å, c = 5.350 Å, as DFT relaxed it. It started from the Crystallography Open Database's entry 1567488, which PET-MAD relaxed first."], "structure_relaxed_by_PET_MAD": {"cell_angstrom": [[5.435, 0.0, 0.0], [0.0, 15.216, 0.0], [0.0, 0.0, 29.552]], "elements": ["O", "O", "O", "O", "O", "O", "Ca", "Ca", "Ti", "Ti", "Ti", "Ti", "Ca", "Ca", "O", "O", "O", "O", "O", "O", "O", "O", "O", "O", "O", "O", "Ca", "Ca", "Ti", "Ti", "Ti", "Ti", "Ca", "Ca", "O", "O", "O", "O", "O", "O", "O", "O", "O", "O", "O", "O", "Ca", "Ca", "Ti", "Ti", "Ti", "Ti", "Ca", "Ca", "O", "O", "O", "O", "O", "O", "O", "O", "O", "O", "O", "O", "Ca", "Ca", "Ti", "Ti", "Ti", "Ti", "Ca", "Ca", "O", "O", "O", "O", "O", "O", "Pd", "Pd", "Pd", "Pd", "Pd", "Pd", "Pd", "Pd", "Pd", "Pd", "Pd", "Pd", "Pd", "Pd", "Pd", "Pd", "Pd", "Pd", "Pd", "Pd", "Pd", "Pd", "Pd", "Pd", "Pd", "Pd", "Pd", "Pd", "Pd", "Pd", "Pd", "Pd", "Pd", "Pd", "Pd", "Pd", "Pd", "Pd", "Pd", "Pd", "Pd", "Pd", "Pd", "Pd", "Pd", "Pd", "Pd", "Pd"], "positions_angstrom": [[4.517, 3.744, 5.5], [4.517, 11.352, 5.5], [4.517, 0.058, 5.5], [4.517, 7.666, 5.5], [2.549, 5.705, 5.98], [2.549, 13.313, 5.98], [0.227, 1.901, 6.401], [0.227, 9.509, 6.401], [3.031, 15.163, 6.432], [3.031, 7.555, 6.432], [3.031, 3.855, 6.432], [3.031, 11.463, 6.432], [0.188, 5.705, 6.199], [0.188, 13.313, 6.199], [2.591, 1.901, 6.447], [2.591, 9.509, 6.447], [1.121, 3.99, 7.495], [1.121, 11.598, 7.495], [1.121, 7.42, 7.495], [1.121, 15.028, 7.495], [3.794, 4.058, 8.058], [3.794, 11.666, 8.058], [3.794, 7.352, 8.058], [3.794, 14.96, 8.058], [5.297, 1.902, 8.684], [5.297, 9.509, 8.684], [2.568, 5.705, 9.132], [2.568, 13.313, 9.132], [0.14, 0.014, 9.054], [0.14, 7.622, 9.054], [0.14, 3.789, 9.054], [0.14, 11.397, 9.054], [2.972, 1.901, 9.134], [2.972, 9.509, 9.134], [0.127, 5.705, 9.452], [0.127, 13.313, 9.452], [1.579, 3.496, 10.22], [1.579, 11.104, 10.22], [1.579, 0.308, 10.22], [1.579, 7.916, 10.22], [4.303, 3.519, 10.724], [4.301, 11.117, 10.71], [4.298, 0.294, 10.709], [4.303, 7.891, 10.724], [2.826, 5.706, 11.431], [2.832, 13.312, 11.437], [0.262, 1.89, 11.755], [0.261, 9.52, 11.759], [2.85, 0.002, 11.854], [2.838, 7.613, 11.848], [2.837, 3.789, 11.849], [2.851, 11.4, 11.857], [5.284, 5.705, 11.727], [5.302, 13.306, 11.747], [2.586, 1.909, 12.217], [2.587, 9.501, 12.216], [1.052, 4.088, 12.866], [1.074, 11.659, 12.846], [1.059, 7.314, 12.877], [1.07, 14.961, 12.841], [3.789, 4.029, 13.443], [3.838, 11.633, 13.417], [3.794, 7.383, 13.443], [3.833, 14.991, 13.422], [5.31, 1.904, 14.248], [5.316, 9.5, 14.251], [2.842, 5.704, 14.76], [2.892, 13.309, 14.748], [0.243, 15.185, 14.444], [0.191, 7.576, 14.442], [0.185, 3.826, 14.432], [0.247, 11.433, 14.453], [2.976, 1.916, 14.527], [2.977, 9.484, 14.525], [5.258, 5.705, 14.988], [5.384, 13.31, 14.899], [1.685, 3.666, 15.44], [1.8, 11.264, 15.376], [1.791, 0.137, 15.378], [1.695, 7.734, 15.456], [3.613, 8.221, 17.357], [6.317, 8.244, 17.37], [4.791, 10.791, 17.332], [3.438, 13.297, 17.541], [7.515, 10.81, 17.397], [6.105, 13.304, 17.403], [4.825, 15.831, 17.329], [3.663, 18.412, 17.371], [7.549, 15.796, 17.391], [6.382, 18.37, 17.377], [4.988, 5.71, 17.301], [7.697, 5.672, 17.57], [3.601, 6.636, 19.632], [6.287, 6.643, 19.641], [4.956, 9.142, 19.552], [3.514, 11.655, 19.641], [7.659, 9.187, 19.596], [6.215, 11.708, 19.623], [4.847, 14.271, 19.643], [3.479, 16.753, 19.574], [7.541, 14.242, 19.651], [6.196, 16.804, 19.581], [4.937, 19.328, 19.582], [7.657, 19.271, 19.666], [3.532, 5.014, 21.805], [6.249, 5.014, 21.805], [4.89, 7.55, 21.805], [3.532, 10.085, 21.805], [7.608, 7.55, 21.805], [6.249, 10.085, 21.805], [4.89, 12.621, 21.805], [3.532, 15.157, 21.805], [7.608, 12.621, 21.805], [6.249, 15.157, 21.805], [4.89, 17.693, 21.805], [7.608, 17.693, 21.805], [3.532, 8.395, 24.052], [6.249, 8.395, 24.052], [4.89, 10.931, 24.052], [3.532, 13.467, 24.052], [7.608, 10.931, 24.052], [6.249, 13.467, 24.052], [4.89, 16.003, 24.052], [3.532, 18.538, 24.052], [7.608, 16.003, 24.052], [6.249, 18.538, 24.052], [4.89, 5.859, 24.052], [7.608, 5.859, 24.052]]}, "structure_relaxed_by_DFT": {"cell_angstrom": [[5.435, 0.0, 0.0], [0.0, 15.216, 0.0], [0.0, 0.0, 29.552]], "elements": ["O", "O", "O", "O", "O", "O", "Ca", "Ca", "Ti", "Ti", "Ti", "Ti", "Ca", "Ca", "O", "O", "O", "O", "O", "O", "O", "O", "O", "O", "O", "O", "Ca", "Ca", "Ti", "Ti", "Ti", "Ti", "Ca", "Ca", "O", "O", "O", "O", "O", "O", "O", "O", "O", "O", "O", "O", "Ca", "Ca", "Ti", "Ti", "Ti", "Ti", "Ca", "Ca", "O", "O", "O", "O", "O", "O", "O", "O", "O", "O", "O", "O", "Ca", "Ca", "Ti", "Ti", "Ti", "Ti", "Ca", "Ca", "O", "O", "O", "O", "O", "O", "Pd", "Pd", "Pd", "Pd", "Pd", "Pd", "Pd", "Pd", "Pd", "Pd", "Pd", "Pd", "Pd", "Pd", "Pd", "Pd", "Pd", "Pd", "Pd", "Pd", "Pd", "Pd", "Pd", "Pd", "Pd", "Pd", "Pd", "Pd", "Pd", "Pd", "Pd", "Pd", "Pd", "Pd", "Pd", "Pd", "Pd", "Pd", "Pd", "Pd", "Pd", "Pd", "Pd", "Pd", "Pd", "Pd", "Pd", "Pd"], "positions_angstrom": [[4.517, 3.744, 5.5], [4.517, 11.352, 5.5], [4.517, 0.058, 5.5], [4.517, 7.666, 5.5], [2.549, 5.705, 5.98], [2.549, 13.313, 5.98], [0.227, 1.901, 6.401], [0.227, 9.509, 6.401], [3.031, 15.163, 6.432], [3.031, 7.555, 6.432], [3.031, 3.855, 6.432], [3.031, 11.463, 6.432], [0.188, 5.705, 6.199], [0.188, 13.313, 6.199], [2.591, 1.901, 6.447], [2.591, 9.509, 6.447], [1.121, 3.99, 7.495], [1.121, 11.598, 7.495], [1.121, 7.42, 7.495], [1.121, 15.028, 7.495], [3.794, 4.058, 8.058], [3.794, 11.666, 8.058], [3.794, 7.352, 8.058], [3.794, 14.96, 8.058], [5.297, 1.902, 8.684], [5.297, 9.509, 8.684], [2.568, 5.705, 9.132], [2.568, 13.313, 9.132], [0.14, 0.014, 9.054], [0.14, 7.622, 9.054], [0.14, 3.789, 9.054], [0.14, 11.397, 9.054], [2.972, 1.901, 9.134], [2.972, 9.509, 9.134], [0.127, 5.705, 9.452], [0.127, 13.313, 9.452], [1.579, 3.496, 10.22], [1.579, 11.104, 10.22], [1.579, 0.308, 10.22], [1.579, 7.916, 10.22], [4.301, 3.515, 10.707], [4.298, 11.111, 10.696], [4.297, 0.296, 10.696], [4.303, 7.892, 10.709], [2.826, 5.704, 11.419], [2.83, 13.31, 11.429], [0.257, 1.89, 11.758], [0.257, 9.516, 11.76], [2.841, 0.006, 11.847], [2.833, 7.615, 11.839], [2.83, 3.792, 11.838], [2.841, 11.401, 11.847], [5.264, 5.704, 11.729], [5.282, 13.308, 11.758], [2.59, 1.907, 12.21], [2.59, 9.497, 12.208], [1.049, 4.092, 12.843], [1.066, 11.654, 12.82], [1.058, 7.309, 12.852], [1.065, 14.965, 12.817], [3.786, 4.031, 13.43], [3.83, 11.63, 13.414], [3.792, 7.374, 13.431], [3.829, 14.984, 13.414], [5.31, 1.908, 14.208], [5.315, 9.49, 14.213], [2.821, 5.7, 14.74], [2.868, 13.305, 14.738], [0.23, 15.186, 14.424], [0.186, 7.573, 14.419], [0.181, 3.826, 14.412], [0.233, 11.429, 14.429], [2.978, 1.918, 14.519], [2.98, 9.482, 14.516], [5.255, 5.701, 14.952], [5.4, 13.308, 14.85], [1.697, 3.673, 15.389], [1.794, 11.258, 15.338], [1.792, 0.137, 15.335], [1.706, 7.726, 15.408], [3.617, 8.212, 17.339], [6.312, 8.22, 17.316], [4.812, 10.773, 17.283], [3.461, 13.267, 17.507], [7.54, 10.772, 17.337], [6.126, 13.267, 17.348], [4.841, 15.8, 17.283], [3.676, 18.364, 17.359], [7.57, 15.757, 17.338], [6.392, 18.312, 17.309], [4.968, 5.676, 17.244], [7.682, 5.647, 17.535], [3.593, 6.632, 19.575], [6.273, 6.649, 19.576], [4.956, 9.144, 19.503], [3.528, 11.642, 19.583], [7.655, 9.188, 19.535], [6.233, 11.71, 19.561], [4.873, 14.265, 19.582], [3.497, 16.735, 19.522], [7.56, 14.246, 19.592], [6.214, 16.806, 19.517], [4.948, 19.337, 19.533], [7.66, 19.252, 19.599], [3.539, 5.035, 21.728], [6.257, 5.035, 21.728], [4.898, 7.571, 21.728], [3.539, 10.107, 21.728], [7.615, 7.571, 21.728], [6.257, 10.107, 21.728], [4.898, 12.643, 21.728], [3.539, 15.179, 21.728], [7.615, 12.643, 21.728], [6.257, 15.179, 21.728], [4.898, 17.714, 21.728], [7.615, 17.714, 21.728], [3.539, 8.416, 23.975], [6.257, 8.416, 23.975], [4.898, 10.952, 23.975], [3.539, 13.488, 23.975], [7.615, 10.952, 23.975], [6.257, 13.488, 23.975], [4.898, 16.024, 23.975], [3.539, 18.56, 23.975], [7.615, 16.024, 23.975], [6.257, 18.56, 23.975], [4.898, 5.88, 23.975], [7.615, 5.88, 23.975]]}, "run_times": ["search of a film's placings with PET-MAD (128 atoms): 66 s on 16 vCPUs (Intel Xeon).", "r²SCAN+rVV10 relaxation of a slab, 5 runs (48 to 128 atoms): 92 to 551 s each on 16 vCPUs (AMD EPYC, Intel Xeon).", "r²SCAN+rVV10 levels of a slab (128 atoms): 234 s on 16 vCPUs (Intel Xeon)."]}